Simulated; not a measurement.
{"guest": "Sn", "face": "Ru(0001)", "about": "Sn in place of Ru, from the face inwards. That bears on whether it gathers at the face of a growing film of Ru, or is buried in it. The face was cut from the crystal with a = 2.71, c = 4.28 Å.", "method": "Plane-wave PAW DFT in VASP 6.6.1, with its usual datasets at 450 eV. rev-vdW-DF2 made the structures, from the proposals of the learned potential PET-MAD. RPBE, BEEF-vdW and r²SCAN+rVV10 are single points on those, with all lengths scaled to each one's own lattice. The face is an ideal one, in a small cell with no other defect, and energies are electronic unless they say otherwise. The slab is Ru54, 10.6 Å thick with its lowest 18 atoms held, in a cell of 0.57 nm² by 24.2 Å. Its k-mesh is 3×3 for structures and 4×4 shifted for energies, which are extrapolated from a Gaussian smearing of 0.2 eV, and have a dipole correction. The slab's runs have no spin, and each state was tested for a magnet from one start in rev-vdW-DF2. Against rev-vdW-DF2's, lengths are +0.9% in RPBE, +0.8% in BEEF-vdW, -0.3% in r²SCAN+rVV10. The guest is counted from solid α-Sn, and the atom that it replaces from solid Ru.", "search": "One Ru atom was replaced in each of 3 of its planes. At each site, PET-MAD relaxed 32 starts up to 1.5 Å off the site, and DFT the lowest one or two that stayed within 2.4 Å of it and left the other atoms on theirs. Any structure in which whole planes of the film had slid was set aside, even if lower, since these values are for the unfaulted film. The guest may be lower between the atoms, on top of the face, or where a neighbour has filled the site, none of which is sought here, and nor is any barrier.", "known_errors": ["Our check against measurements, mostly quoted ones, had only lone atoms in pure metals, with no halogen and only two on a lattice site. It added the interstitials' zero-point energies. For the deepest H's energy against the enthalpy of solution in the bulk, in 14 cases (H), rev-vdW-DF2 was off by a mean 0.11 eV (24% of their mean size), and by 21% in the changes between them, which met our mark. The first figure is 42% in RPBE, 52% in BEEF-vdW and 23% in r²SCAN+rVV10. For the face's state against the deepest, beside the enthalpy of segregation, in 15 cases (C, S, Si and H), rev-vdW-DF2 was off by a mean 0.29 eV (23% of their mean size), and by 56% in the changes between them, which missed our mark. The first figure is 25% in RPBE, 25% in BEEF-vdW and 30% in r²SCAN+rVV10. Those on a lattice site were off by 0.70 eV (50%) and 0.75 eV (79%), against measurements that we had marked beforehand as weak.", "In random samples, the differences between a case's states and tops moved by a mean 0.01 eV (1% of their mean size) and at most 0.10 eV, in 174 cases, with two more k-points each way in rev-vdW-DF2. Lone atoms' formation energies then moved by a mean 0.01 eV (1% of their mean size) and at most 0.14 eV, in 171 cases. The Bader charges' grid wasn't tested.", "Our DFT code, a second code with its own datasets, differed on the energies between states and tops by a mean 0.02 eV (1% of their mean size) and at most 0.14 eV, in 122 cases, and in r²SCAN+rVV10 by a mean 0.02 eV (1% of their mean size) and at most 0.15 eV, in 122 cases. It didn't repeat the formation energies.", "On lattice sites, a larger slab moved those differences in rev-vdW-DF2 by a mean 0.11 eV (13% of their mean size) and at most 0.53 eV, in 18 cases, and the formation energies by a mean 0.09 eV (5% of their mean size) and at most 0.59 eV, in 20 cases.", "Between the atoms, a larger slab moved those differences in rev-vdW-DF2 by a mean 0.08 eV (4% of their mean size) and at most 0.37 eV, in 9 cases, and the formation energies by a mean 0.05 eV (4% of their mean size) and at most 0.20 eV, in 9 cases.", "With three times the starts, on the same potential, 1 of 119 states and 1 of 15 tops were new or over 0.05 eV lower."], "sites": [{"site_under_the_outermost_atoms_Å": 0.0, "the_guest_lies": "in the site", "formation_energy_eV": {"rev-vdW-DF2": -1.78, "RPBE": -1.58, "BEEF-vdW": -1.67, "r²SCAN+rVV10": -1.92, "range": "0.34 eV, 20% of their mean size", "signs": "agree"}, "energy_over_that_at_4.2_Å_eV": {"rev-vdW-DF2": -2.59, "RPBE": -2.41, "BEEF-vdW": -2.38, "r²SCAN+rVV10": -2.65, "range": "0.27 eV, 11% of their mean size", "signs": "agree"}, "in_rev-vdW-DF2": {"move_off_the_site_Å": 0.51, "height_over_the_clean_face's_outermost_atoms_Å": 0.51, "nearest_neighbours_Å": {"Ru": [2.83, 2.83, 2.83, 2.83, 2.83, 2.83, 3.02, 3.02, 3.02]}, "bader_charge_e": 0.32, "largest_move_of_a_film_atom_Å": 0.08, "it_and_its_neighbours_Å": "Sn 0.00 0.00 0.51; Ru -1.39 -2.41 0.01; Ru 2.78 0.00 0.01; Ru 1.39 2.41 0.01; Ru 1.39 -2.41 0.01; Ru -2.78 0.00 0.01; Ru -1.39 2.41 0.01; Ru 1.34 0.77 -2.08; Ru 0.00 -1.55 -2.08; Ru -1.34 0.77 -2.08"}}, {"site_under_the_outermost_atoms_Å": 2.1, "the_guest_lies": "in the site", "formation_energy_eV": {"rev-vdW-DF2": 0.84, "RPBE": 0.85, "BEEF-vdW": 0.7, "r²SCAN+rVV10": 0.7, "range": "0.15 eV, 19% of their mean size", "signs": "agree"}, "energy_over_that_at_4.2_Å_eV": {"rev-vdW-DF2": 0.02, "RPBE": 0.01, "BEEF-vdW": -0.02, "r²SCAN+rVV10": -0.02, "range": "0.04 eV, of values near zero", "signs": "too near zero to tell"}, "in_rev-vdW-DF2": {"move_off_the_site_Å": 0.02, "height_over_the_clean_face's_outermost_atoms_Å": -2.04, "nearest_neighbours_Å": {"Ru": [2.68, 2.68, 2.68, 2.72, 2.72, 2.72, 2.76, 2.76, 2.76, 2.76, 2.76, 2.76]}, "bader_charge_e": 0.68, "largest_move_of_a_film_atom_Å": 0.11, "it_and_its_neighbours_Å": "Sn 0.00 0.00 -2.04; Ru 1.41 -0.81 0.09; Ru -1.41 -0.81 0.09; Ru 0.00 1.63 0.09; Ru 0.00 1.60 -4.24; Ru -1.38 -0.80 -4.24; Ru 1.38 -0.80 -4.24; Ru -1.38 -2.40 -2.03; Ru -1.39 2.39 -2.03; Ru 1.39 2.39 -2.03; Ru -2.76 0.01 -2.03; Ru 2.76 0.01 -2.03; Ru 1.38 -2.40 -2.03"}}, {"site_under_the_outermost_atoms_Å": 4.2, "the_guest_lies": "in the site", "formation_energy_eV": {"rev-vdW-DF2": 0.81, "RPBE": 0.84, "BEEF-vdW": 0.71, "r²SCAN+rVV10": 0.73, "range": "0.13 eV, 17% of their mean size", "signs": "agree"}, "in_rev-vdW-DF2": {"move_off_the_site_Å": 0.01, "height_over_the_clean_face's_outermost_atoms_Å": -4.18, "nearest_neighbours_Å": {"Ru": [2.73, 2.73, 2.73, 2.74, 2.74, 2.74, 2.77, 2.77, 2.77, 2.77, 2.77, 2.77]}, "bader_charge_e": 0.56, "largest_move_of_a_film_atom_Å": 0.12, "it_and_its_neighbours_Å": "Sn 0.00 0.00 -4.18; Ru 1.38 0.80 -6.40; Ru 0.00 -1.59 -6.40; Ru -1.38 0.80 -6.40; Ru -1.36 0.79 -1.94; Ru 1.37 0.79 -1.94; Ru 0.00 -1.58 -1.94; Ru -2.77 -0.01 -4.16; Ru -1.39 -2.40 -4.16; Ru -1.38 2.40 -4.16; Ru 1.38 2.40 -4.16; Ru 1.39 -2.40 -4.16; Ru 2.77 -0.01 -4.16"}}], "run_times": ["rev-vdW-DF2 single points on a crystal at several volumes in VASP, 2 runs (2 atoms): 370 to 444 s each on 16 vCPUs (AMD EPYC).", "RPBE single points on a crystal at several volumes in VASP, 2 runs (2 atoms): 39 to 45 s each on 16 vCPUs (AMD EPYC, Intel Xeon).", "BEEF-vdW single points on a crystal at several volumes in VASP, 2 runs (2 atoms): 384 to 406 s each on 16 vCPUs (AMD EPYC, Intel Xeon).", "r²SCAN+rVV10 single points on a crystal at several volumes in VASP, 2 runs (2 atoms): 132 to 303 s each on 16 vCPUs (AMD EPYC).", "a search with the learned potential PET-MAD, 4 runs (54 atoms): 42 to 48 s each on 16 vCPUs (AMD EPYC).", "rev-vdW-DF2 relaxation of a slab in VASP, with the learned potential PET-MAD choosing the steps, 5 runs (54 atoms): 964 to 1,363 s each on 16 vCPUs (AMD EPYC, Intel Xeon).", "rev-vdW-DF2 single point on a slab in VASP, with Bader's charges by critic2, 4 runs (54 atoms): 526 to 734 s each on 16 vCPUs (AMD EPYC, Intel Xeon).", "RPBE, BEEF-vdW and r²SCAN+rVV10 single points on a slab in VASP, 4 runs (54 atoms): 3,445 to 4,248 s each on 16 vCPUs (AMD EPYC, Intel Xeon).", "rev-vdW-DF2 test for spin in VASP, 4 runs (54 atoms): 1,223 to 2,623 s each on 16 vCPUs (AMD EPYC, Intel Xeon)."]}